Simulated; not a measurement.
{"formula": "Y3CuGeSe7", "space_group": "P6_3", "property": "point defect", "of": {"defect": "Cu vacancy"}, "method": {"name": "r²SCAN supercell at one k-point, searched from several starting structures in PBEsol, corrected for its size, and set against HSE06's band edges", "program": "VASP 6.6.1, with our DFT code for the band edges and the permittivity, and pydefect 0.10.1 for the correction", "known_error": "This sort of defect wasn't checked systematically, but donors' levels deeper than 0.1 eV were 0.4 eV from measured ones on average, and anion vacancies' 0.6 eV, and localised holes were up to 0.8 eV too deep; formation energies were 0.5 eV off for Schottky and Frenkel pairs, nearly all in halides, and a like calculation of neutral oxygen vacancies was 0.8 eV off."}, "notes": ["Charges from +1 to −1 were calculated, in a supercell of 48 atoms whose images lie 10.3 Å apart. There, at one mean-value k-point, away from Γ, VASP relaxed nine defect structures with PBEsol, and then, with r²SCAN, the best at each charge that the defect held. A relaxation stops, often at its first step in the second functional, once it is predicted to gain under 4 meV more in the first or 8 meV in the second, and that gain is counted. One that runs out of steps may have up to 50 meV left. The size correction (after Kumagai and Oba) uses a static permittivity of 16.2 to 16.9 by axis.", "The remaining notes are on the crystal's structure and ground state.", "r²SCAN puts Cu's and Ag's filled d levels too high, so such a compound's gap is typically 0.6 to 1.1 eV too narrow, and can close."], "caution": "Some of these results are doubtful; see the notes after them.", "structure": {"cell": {"a": 10.267, "c": 6.18}, "sites": [["Y", "6c", 0.1406, 0.3573, 0], ["Cu", "2a", 0, 0, 0.4282], ["Ge", "2b", "1/3", "2/3", 0.5832], ["Se", "2b", "1/3", "2/3", 0.2038], ["Se", "6c", 0.0938, 0.5724, 0.7456], ["Se", "6c", 0.1064, 0.2615, 0.4491]], "relaxed_in": "r²SCAN", "starting_structure": "a calculated one from the Materials Project"}, "values": {"host_band_gap_eV": 2.06, "stable_charges": [1, 0, -1], "transition_levels": [{"charges": "+1/0", "above_valence_band_eV": 0.09, "below_conduction_band_eV": 1.97}, {"charges": "0/-1", "above_valence_band_eV": 0.24, "below_conduction_band_eV": 1.82}], "formation_energy_with_fermi_level_at_valence_band_top_eV": {"+1": 1.11, "0": 1.2, "-1": 1.44}, "formation_energy_with_fermi_level_in_mid_gap_eV": 0.41, "growth_for_these_energies": {"favours_the_defect": "most", "chemical_potentials_from_elements_at_0_K_eV": {"Cu": -0.2}, "in_equilibrium_with": ["the phases into which the crystal would decompose, in its place", "elemental Ge", "solid GeSe₂ from the Materials Project", "solid Cu₅Ge₂Se₇ (structure by analogy)"]}, "unpaired_electrons": {"+1": 0, "0": 1, "-1": 0}}, "ground_state": {"method": "r²SCAN", "program": "our DFT code", "energy_above_hull_meV_per_atom": 9, "magnetic_order": "none"}, "notes_on_the_results": {"notes": ["Aligned by the mean electrostatic potential, HSE06's valence-band top lies 0.40 eV below r²SCAN's, and its conduction-band bottom 0.17 eV above r²SCAN's, whose gap is 1.49 eV with the supercell's settings. Unless it is said below, a deep level stays put while those edges move, so its depth changes by that edge's shift.", "At the level (0/−1) the hole is localised on a single Se (one with 4 Y neighbours). Its energy is taken from the orbital that it empties, in the distorted cell with that orbital filled, since r²SCAN would spread it out, and moves with the valence-band top from r²SCAN to HSE06. In our tests holes that spread this far over their neighbours came out 0.2 to 0.3 eV too deep in a cell of the usual size. So this acceptor may really be shallow.", "At a charge of −1, its 3 nearest Se (at first 2.34 Å away) move about 0.05 Å inwards. At a charge of +1, its 3 nearest Se (at first 2.34 Å away) move by up to 0.2 Å outwards and 0.8 Å inwards, and two Se have formed a bond of 2.43 Å. At a charge of 0 the defect has the localised hole. 42% of its orbital is on one Se, with 14% on another Se nearby. The first Se's 4 bonds to Y, of 2.82 to 3.42 Å, lengthen by between 0.04 and 0.29 Å. The Se moves 0.21 Å relative to those neighbours.", "These energies put the crystal 9 meV per atom above its competing phases of other formulas, which is within the functional's error, so it is taken as level with them, which narrows the chemical potentials' range or fixes them.", "The following capture's numbers are only for information, and aren't settled, since the carrier is loosely trapped, and in GaN such a one's emission came out 0.8 eV too low. At a charge of 0 the defect can capture an electron from the conduction-band bottom, which frees 1.82 eV. The atoms then move, by 3.8 amu^½ Å in mass-weighted distance, and give 0.35 eV to phonons, so the emission peaks at 1.47 eV. Of that relaxation, 0.12 eV is the correction for the cell's size, mostly for the ions' polarisation beyond it. The motion and its forces are only those within the cell. By the forces that set off that motion, the phonons' mean energy is 18 meV, and so the Huang–Rhys factor is 19. That makes the band 0.19 eV wide at half its height in the cold, and 0.32 eV at 300 K. The two states' parabolas cross 1.6 eV up, which is the classical barrier to capture without light. Any error in HSE06's gap passes into these energies.", "With the Fermi level less than 0.62 eV below the conduction-band bottom its energy is below zero, so it would form until it had pushed the Fermi level back.", "The level (+1/0) lies so near the valence-band top that the charge +1 may not be stable. The charge 0 is stable by only 0.08 eV, which is within this method's error, so it may not be stable at all."]}, "run_times": {"this_property": ["Our DFT code, r²SCAN single point (24 atoms, 36 k-points): 33 s on 4 vCPUs (AMD EPYC).", "Our DFT code, HSE06 single point with band energies (24 atoms, 45 k-points, bands at 2 k-points): 3.8 min on 32 vCPUs (AMD EPYC).", "Our DFT code, r²SCAN single point with band energies (24 atoms, 45 k-points, bands at 4 k-points): 33 s on 4 vCPUs (AMD EPYC).", "Our DFT code, r²SCAN DFPT Γ-point phonons, permittivity and Born charges with their ground state (24 atoms, 45 k-points, further k-points of its own for the field's response): 3.3 min on 16 vCPUs (AMD EPYC).", "pydefect, finite-size charge corrections, 15 runs: 2 s each on 4 vCPUs (Intel Xeon), summing to 30 s.", "Its runs, timed or not, include those on the perfect crystal, and any on an element, but not those behind its hull of competing phases."]}}